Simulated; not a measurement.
{"formula": "ScVO4", "space_group": "Cmcm", "property": "point defect", "of": {"defect": "Mo on V's site"}, "method": {"name": "HSE06 supercell at one k-point, with the atoms held where r²SCAN left them after a search in PBEsol, and corrected for its size", "program": "VASP 6.6.1, with our DFT code for the band gap and the permittivities, and pydefect 0.10.1 for the correction"}, "notes": ["Charges from +1 to −1 were calculated, in a supercell of 72 atoms whose images lie 9.5 Å apart. There, at one mean-value k-point, away from Γ, VASP relaxed ten defect structures with PBEsol, and then, with r²SCAN, the best at each charge that the defect held. A relaxation stops, often at its first step in the second functional, once it is predicted to gain under 4 meV more in the first or 8 meV in the second, and that gain is counted. One that runs out of steps may have up to 50 meV left. The size correction (after Kumagai and Oba) uses a static permittivity of 12.6 to 14.8 by axis.", "Only the nearest neighbours are listed, so longer bonds may be left out.", "In such a compound of V, HSE06's gap may be too wide as well as too narrow, and the levels' depths err with it.", "The remaining notes are on the crystal's structure and ground state.", "In our tests on thirteen oxides of pentavalent V, the gap in r²SCAN was from 13% narrower than the measured one to 30% wider, and more often wider."], "caution": "Some of these results are doubtful; see the notes after them.", "values": {"host_band_gap_eV": 4.63, "stable_charges": [1, 0], "further_charges_may_be_stable": true, "transition_levels": [{"charges": "+1/0", "above_valence_band_eV": null, "below_conduction_band_eV": null}]}, "structure": {"cell": {"a": 5.682, "b": 8.43, "c": 6.518}, "sites": [["Sc", "4a", 0, 0, 0], ["V", "4c", 0, 0.3599, 0.25], ["O", "8f", 0, 0.2449, 0.0433], ["O", "8g", 0.24, 0.9752, 0.25]], "relaxed_in": "r²SCAN", "starting_structure": "a calculated one from the Open Quantum Materials Database"}, "ground_state": {"method": "r²SCAN", "program": "our DFT code", "energy_above_hull_meV_per_atom": 13, "magnetic_order": "none"}, "notes_on_the_results": {"notes": ["VASP then ran HSE06 on two of the defect's structures and on the perfect cell, with the atoms held. Those are the states that were stable in r²SCAN or might become so, with any other spin that lay lowest in PBEsol but that neither of the two could hold, and the hybrid hasn't tested any other charge. The valence-band top is the perfect cell's highest level, moved by r²SCAN's step from its k-point to the true top, and the gap of 4.6 eV is HSE06's by our DFT code.", "As the Fermi level rises through the gap, the defect's charge goes from +1 to 0. (+1/0) isn't settled: at a charge of 0, the study in r²SCAN, with self-interaction taken out, traps its electron, and the hybrid binds it less than that study does, and by under 0.6 eV if at all, on a structure from that study. It isn't known whether the defect can turn negative.", "Counting from the valence-band top, the study from r²SCAN's energies, in the same gap, has (+1/0) at 3.84 eV. That study's energy at a charge of 0 isn't plain r²SCAN's, whose self-interaction tends to spread a carrier. The trapped electron's energy is taken from its orbital, as calculated in the same structure without that carrier.", "At a charge of +1, it has 4 O at 1.72 to 1.81 Å, where V had 4 O at 1.66 to 1.77 Å.", "With self-interaction taken out, the study in r²SCAN traps an electron 0.79 eV from the conduction-band bottom, at a charge of 0. Methods can differ by half an eV or more on such a carrier, even on one structure.", "Where Mo has a partly filled d or f shell, its levels are less sure, since its structures and spins come from semilocal functionals, and a hybrid too can misplace such a shell. At a charge of −1 the extra electrons spread widely from each of the search's usual starting structures that settled in PBEsol, whose conduction band lies too low. So four distorted starting structures were relaxed again at a k-point where that band lies 0.16 eV higher. None gave a settled structure with those electrons localised in the gap. A DX centre isn't ruled out.", "These further numbers aren't settled. A state at a charge of 0 isn't counted, since a carrier is bound less than in r²SCAN with its self-interaction taken out. If it is counted, then by HSE06's own states, at +1 and 0, (+1/0) lies 0.48 eV below the conduction-band bottom.", "No starting structure put a second electron into the first one's distortion, so a state with two may lie lower than any here, which would deepen its level or add one.", "The remaining notes are on the crystal's structure and ground state.", "The crystal lies 13 meV per atom above another structure of this formula, a measured one (COD 4501809) in space group I4_1/amd."], "on_the_method": {"known_error": "Twenty donors' levels were 0.13 eV from measured ones on average, but the eight deeper than 0.1 eV were 0.3 off and the worst 1.2."}}, "run_times": {"this_property": ["Our DFT code, r²SCAN single point (12 atoms, 60 k-points): 7 s on 4 vCPUs (AMD EPYC).", "Our DFT code, HSE06 single point with band energies (12 atoms, 45 k-points, bands at 5 k-points): 53 s on 16 vCPUs (AMD EPYC).", "Our DFT code, r²SCAN single point with band energies (12 atoms, 180 k-points, bands at 4 k-points): 8 s on 4 vCPUs (AMD EPYC).", "Our DFT code, r²SCAN DFPT Γ-point phonons, permittivity and Born charges with their ground state (12 atoms, 60 k-points, further k-points of its own for the field's response): 19 s on 16 vCPUs (AMD EPYC).", "pydefect, finite-size charge corrections, 18 runs: 2 to 4 s each on 4 vCPUs (AMD EPYC), summing to 49 s.", "Its runs, timed or not, include those on the perfect crystal, and the semilocal search for the defect's structures."]}}